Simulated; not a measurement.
{"step": "Mo(C6H6)* → Mo* + C6H6*", "abbreviations": {"C6H6": "benzene, C6H6"}, "face": "Mo₃Si(110)", "about": "Part of a network of reactions for the thermal atomic layer deposition of Mo3Si on itself. The slab was cut from the crystal at rev-vdW-DF2's lattice (a = 4.891 Å), and is 6.7 Å thick, with its lowest 44% of atoms held and Si outermost. In rev-vdW-DF2 it had the lowest surface energy of 15 endings of 5 low-index faces that aren't polar, each in its smallest cell, at chemical potentials midway between those of the film's equilibria with its two neighbouring solids. In rev-vdW-DF2's tests of this slab with Cl, CO and an adatom, a finer k-mesh than the energies' moved an energy of adsorption by up to 0.008 eV (0.5%), a wider cell (where the site was the same) by 0.005 eV (0.3%), and more held layers by 0.05 eV (3.1%), where the percentages are of those energies' mean size.", "method": "Plane-wave PAW DFT in our DFT code. rev-vdW-DF2 made the structures and vibrations, from starts that learned potentials proposed, and r²SCAN+rVV10, optB88-vdW and RPBE are single points on those structures. optB88-vdW is close kin to rev-vdW-DF2, so their agreement shows little, and RPBE has no dispersion, so it binds large fragments too weakly. A star marks what is adsorbed. Each fragment is alone in its cell on a clean face, where a film that grows is crowded and rough. Energies are electronic, with no zero-point energy unless they say so. The slab is Mo48Si24, with its lowest 32 atoms held, in a cell of 1.35 nm² by 25 Å, with a dipole correction. Its k-mesh is 2×2 shifted for structures and 3×3 shifted for energies, which are extrapolated from a Gaussian smearing of 0.2 eV. Each energy had a search for lower electronic states. rev-vdW-DF2's also tested for a magnet, and the other methods have spin only where it found one. Wavenumbers are with the slab held still, so by the reduced mass the stretch of a bond to one of its atoms is too low, by up to about half where that atom is much the lighter. Reactants and products are each at their lowest found, and apart, from runs that aren't among those timed here. Atoms count as bonded within 1.22 times the sum of their covalent radii plus 0.1 Å, and hollows of different stacking aren't told apart.", "search": "The learned potential PET-MAD began 32 scans, and refined the lowest, which it also tried at 24 other places. Another learned potential climbed from 32 copies of the lowest tops. DFT tried 4 of the lowest paths, and a lower one may exist. Moves between sites and conformers are taken to be faster than the step. One calculator jumped between all these structures, which is the likely cause of any warning on its trajectory's energy.", "known_errors": ["Against 15 barriers of small molecules on Ru, Rh, Ir and NiAl, derived from measurements (three are those of functionals that match molecular beams, one of them RPBE), the mean absolute error was 0.41 eV (46% of the mean size) in rev-vdW-DF2, 0.50 (55%) in r²SCAN+rVV10, 0.35 (39%) in optB88-vdW and 0.16 (18%) in RPBE. On average rev-vdW-DF2 put the 7 from the gas 0.56 eV (77%) too low, the 5 splittings on the surface 0.29 eV (31%) too low and the 3 recombinations 0.28 eV (22%) too high. In rev-vdW-DF2, 29 differences between them of over 0.2 eV (0.87 on average) were 58% off, and 86% had the right sign. So rev-vdW-DF2 missed our pass mark (0.2 eV and 25%, with differences under 50% off and 85% right in sign). RPBE met it. Trends between faces are barely tested. No measured case had a halogen, a precursor or a large ligand, or was on Mo or a silicide.", "In all 26 whole reactions that were checked against tabulated enthalpies (of metal halides, carbonyls and RuO₄), all four methods put the way from the gaseous precursor to the film too far uphill, by a mean 1.6 to 1.9 eV a molecule (47% to 57% of the mean size). Their spread doesn't show this error, and how it's shared among the steps is unknown.", "A random 162 steps were searched again on PET-MAD alone, about three times as hard and from another seed. In rev-vdW-DF2 its top was over 0.1 eV lower (about 14% of a typical barrier) in 24, and that much higher in 11. Only 10 of the lower ones were converged saddles that lead to the products, and those were at most 0.5 eV lower.", "As a test of the program alone, VASP made r²SCAN+rVV10 single points on the same structures for 1099 steps of smaller fragments without spin. Its barriers differed from our DFT code's by a mean 0.004 eV (0.6% of their mean size), and by at most 0.03."], "outcome": "The top is a saddle that was converged on DFT's forces, with a negative curvature along its mode. DFT relaxations from its two sides gave the structures before and after it. Those could stop at 0.05 eV/Å, so either may be a shelf and no true minimum. It's the highest point of a path of several stages, not all of which DFT followed.", "top_above_the_reactants_eV": {"rev-vdW-DF2": 2.46, "r²SCAN+rVV10": 2.66, "optB88-vdW": 2.45, "RPBE": 2.87, "range": "0.42 eV, 16% of their mean size (0.21 eV without RPBE)"}, "reaction_energy_eV": {"rev-vdW-DF2": 1.83, "r²SCAN+rVV10": 1.96, "optB88-vdW": 1.64, "RPBE": 1.53, "range": "0.43 eV, 25% of their mean size (0.32 eV without RPBE)", "signs": "agree"}, "rates": {"about": "By transition-state theory, at kT/h over the highest in free energy of the top and the two sides, with no tunnelling, diffusion or count of equivalent paths. Where two fragments meet, a constant is per site, and is to be multiplied by both coverages. The adsorbate's atoms vibrate harmonically on a rigid slab, with imaginary modes and those under 50 cm⁻¹ raised to that, which understates the entropy of what is loosely bound.", "°C": [200, 300, 400], "forward": {"rev-vdW-DF2_zero_point_change_to_the_top_eV": -0.06, "rev-vdW-DF2_prefactor_over_the_top_at_300_°C_per_s": "2.9e+11", "log10_rate_constant_per_s": {"rev-vdW-DF2": [-14.0, -9.6, -6.4], "r²SCAN+rVV10": [-16.2, -11.4, -8.0], "optB88-vdW": [-14.0, -9.5, -6.4], "RPBE": [-18.4, -13.2, -9.5], "range": [4.4, 3.7, 3.1], "range_without_RPBE": [2.2, 1.9, 1.6]}}, "backward": {"rev-vdW-DF2_zero_point_change_to_the_top_eV": -0.06, "rev-vdW-DF2_prefactor_over_the_top_at_300_°C_per_s": "1.1e+10", "log10_rate_constant_per_s": {"rev-vdW-DF2": [4.1, 5.1, 5.8], "r²SCAN+rVV10": [3.2, 4.4, 5.2], "optB88-vdW": [2.1, 3.4, 4.4], "RPBE": [-3.5, -1.2, 0.5], "range": [7.6, 6.3, 5.3], "range_without_RPBE": [2.0, 1.7, 1.4]}}}, "in_rev-vdW-DF2": {"apart": {"Mo(C6H6)*": "Mo to 3 Mo and 3 Si", "Mo*": "Mo to 3 Mo and 3 Si", "C6H6*": "no bond to the slab"}, "along_the_path": {"before": {"eV_against_the_top_on_the_structures_mesh": -0.2, "parting_Mo1–C2_Å": 2.52, "bonded": "Mo to 3 Mo and 2 Si; C to 1 Mo (×4); C to 1 Si (×2)"}, "top": {"eV_against_the_top_on_the_structures_mesh": 0.0, "parting_Mo1–C2_Å": 3.4, "bonded": "Mo to 5 Mo and 2 Si; C to 1 Mo (×4); C to 1 Si (×2)"}, "after": {"eV_against_the_top_on_the_structures_mesh": -0.53, "parting_Mo1–C2_Å": 4.28, "bonded": "Mo to 3 Mo and 3 Si; C to 1 Mo (×4); C to 1 Si (×2)"}}, "at_the_top": {"bonds_to_the_slab_Å": {"Mo1–Mo(s)": [2.38, 2.67, 3.12, 3.15, 3.46], "Mo1–Si(s)": [2.43, 2.48], "C2–Mo(s)": [2.48], "C4–Si(s)": [1.97], "C6–Mo(s)": [2.62], "C8–Mo(s)": [2.47], "C10–Si(s)": [1.96], "C12–Mo(s)": [2.58]}, "own_bonds_Å": {"C2–C4": 1.49, "C4–C6": 1.48, "C6–C8": 1.38, "C8–C10": 1.49, "C2–C12": 1.39, "C10–C12": 1.49}, "bader_charge_e": -1.17, "bader_charges_e": {"Mo1": 0.11, "C2": -0.14, "C4": -0.5, "C6": -0.1, "C8": -0.14, "C10": -0.51, "C12": -0.11}, "work_function_eV": {"clean": 4.7, "with_it": 4.03}, "d_band_centre_of_the_bonded_atoms_when_clean_eV": -0.34, "largest_move_of_a_slab_atom_Å": 0.28, "wavenumbers_cm-1": "48i 115 129 144 190 203 234 252 340 416 529 548 556 620 721 745 830 834 873 887 918 927 928 992 1045 1117 1144 1272 1283 1325 1363 1462 1510 2949 2959 2969 3054 3090 3091", "structure_Å": "Mo1 0.00 0.00 0.69; C2 -0.31 3.15 1.95; H3 -0.50 2.11 2.27; C4 -1.51 4.05 1.90; H5 -2.30 3.75 2.61; C6 -1.17 5.49 1.97; H7 -1.99 6.17 2.20; C8 0.12 5.98 1.90; H9 0.30 7.04 2.07; C10 1.31 5.08 1.87; H11 2.10 5.38 2.58; C12 0.98 3.63 1.96; H13 1.80 2.96 2.22; Mo(s) -0.08 0.34 -1.67; Mo(s) 1.91 -1.09 -1.52; Mo(s) -2.08 1.72 -1.47; Mo(s) 0.34 2.92 -0.43; Mo(s) -0.51 -2.32 -0.53; Si(s) 2.14 1.11 0.10; Si(s) -2.33 -0.49 0.19; Si(s) -2.13 3.87 0.04; Mo(s) -0.53 6.15 -0.49; Si(s) 1.96 5.24 0.02"}}, "run_times": ["a search for a fragment's poses with the learned potential PET-MAD (85 atoms): 554 s on 16 vCPUs (Intel Xeon).", "a search for a step's saddles with the learned potential PET-MAD (85 atoms): 1,688 s on 16 vCPUs (AMD EPYC).", "rev-vdW-DF2 search for a saddle and its ends in our DFT code, with the learned potential PET-MAD choosing the steps, 2 runs (85 atoms): 601 to 1,122 s each on 16 vCPUs (AMD EPYC, Intel Xeon).", "rev-vdW-DF2 relaxation of a slab in our DFT code (72 atoms): 31 s on 16 vCPUs (AMD EPYC).", "rev-vdW-DF2 single point on a slab in our DFT code, with a search for lower electronic states, 3 runs (72 to 85 atoms): 15 to 405 s each on 16 vCPUs (AMD EPYC).", "r²SCAN+rVV10 single point on a slab in our DFT code, with a search for lower electronic states, 2 runs (72 to 85 atoms): 108 to 168 s each on 16 vCPUs (AMD EPYC).", "optB88-vdW single point on a slab in our DFT code, with a search for lower electronic states, 2 runs (72 to 85 atoms): 43 to 91 s each on 16 vCPUs (AMD EPYC).", "RPBE single point on a slab in our DFT code, with a search for lower electronic states, 2 runs (72 to 85 atoms): 35 to 47 s each on 16 vCPUs (AMD EPYC).", "searches for saddles and their ends with a learned potential, and not DFT (85 atoms): 9 s on one shared H100.", "rev-vdW-DF2 force constants of an adsorbate by finite differences in our DFT code, 3 runs (85 atoms): 446 to 1,140 s each on 16 vCPUs (AMD EPYC, Intel Xeon)."]}